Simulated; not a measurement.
{"formula": "Co2Ni4Ga2C", "space_group": "P4/mmm", "property": "a calculation that gave no result", "of": {"calculation": "magnetocrystalline anisotropy", "settings": {"functional": "r2SCAN", "self-consistent": false}}, "method": {"name": "magnetocrystalline anisotropy, for the crystal as relaxed in r²SCAN", "program": "dft"}, "notes": ["The remaining notes are on the crystal's structure and ground state.", "r²SCAN puts the magnetic metals Cr, Fe and Co too low in energy beside many of their compounds, so one that has been made can seem unstable, most of all where that element is among its competing phases.", "r²SCAN can give a metal moments that are too large, or that the real one lacks, and can choose the wrong order."], "structure": {"cell": {"a": 3.674, "c": 7.075}, "sites": [["Co", "2e", 0, 0.5, 0.5], ["Ni", "2f", 0, 0.5, 0], ["Ni", "2g", 0, 0, 0.237], ["Ga", "2h", 0.5, 0.5, 0.2382], ["C", "1b", 0, 0, 0.5]], "relaxed_in": "r²SCAN", "starting_structure": "a calculated one, made by putting other elements into a structure from the Materials Project or the Crystallography Open Database and relaxing it with the learned potential PET-OMat"}, "ground_state": {"method": "r²SCAN", "program": "dft", "energy_above_hull_meV_per_atom": 76, "magnetic_order": "antiferromagnetic"}, "notes_on_the_results": {"notes": ["The anisotropy is not settled, since the spins' response to spin–orbit coupling comes out unstable. An unstable response may be the method's fault, or the calculated collinear order may be no minimum."]}, "run_times": {"this_calculation": ["r²SCAN single point with force-theorem magnetic anisotropy, stopped by an error, 3 runs (18 atoms, 216 k-points, spin-polarised): 84 s to 2.7 min each on 16 vCPUs (AMD EPYC), summing to 5.6 min."]}}